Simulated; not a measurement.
{"formula": "La2Rh3PdIn2", "space_group": "P3m1", "property": "optical response and colour of a metal", "method": {"name": "r²SCAN", "program": "dft", "known_error": "In our tests on 21 metals, its reflectance near 633 nm missed the measured one by 4 percentage points in the median, but by 19 to 28 in copper, TiN and AuAl₂, and in an earlier test by 38 in VN."}, "notes": ["The spectrum is that of independent particles, without local fields or spin–orbit coupling. The free electrons' damping isn't calculated, but taken as 0.1 eV. The transitions between bands are smeared by 0.1 eV, and their lifetimes, which would smooth peaks and dips, are left out.", "A reflectance is a flat surface's at normal incidence, and the colour is that of its mirror reflection in daylight. They and ε are means over polarisations. The film is free-standing and has that mean ε, and the sunlight is AM1.5G. The sphere is far smaller than the wavelength, and a value for a range is a mean over photon energy.", "r²SCAN misplaces the f levels of La, so the transitions from or to them are unreliable.", "The lowest plasmon is taken as the first energy at which ε₁ rises through zero with an ε₂ under 2, or under 5 if that zero is sharp. The strongest peak of energy loss can lie far higher. Over 8 eV ε₁ often grazes zero, so the plasmon can be many eV wide, and another zero could have counted. Its energy hasn't been tested against measurement."], "values": {"unscreened_plasma_energy_of_free_electrons_eV": 3.6, "least_unscreened_plasma_energy_over_polarisations_eV": 2.54, "polarisation_of_plasmon_and_onset": "across c", "lowest_plasmon_eV": 10.57, "interband_onset_eV": null, "reflectance_percent": {"450 nm": 52, "550 nm": 53, "633 nm": 52, "650 nm": 52}, "permittivity_at_633_nm": {"ε1": 0.35, "ε2": 17}, "interband_ε2": {"0.5 eV": 91, "0.75 eV": 48, "1 eV": 30, "1.25 eV": 27, "1.5 eV": 20, "2 eV": 17, "3 eV": 11, "5 eV": 7.3}, "colour_CIELAB": {"L*": 78, "a*": -2, "b*": 1, "C*": 3}, "sunlight_absorbed_by_an_opaque_piece_percent": 41, "daylight_through_a_10_nm_film_percent": 25, "width_of_hyperbolic_range_eV": 0.0, "absorption_of_a_small_sphere_in_water_um2_per_um3": {"400 to 700 nm": 18, "700 to 1350 nm": 6.0}, "mean_interband_ε2_from_800_to_2500_nm": 38}, "structure": {"cell": {"a": 4.58, "c": 9.372}, "sites": [["La", "1a", 0, 0, 0], ["La", "1b", "1/3", "2/3", 0.4865], ["Rh", "1a", 0, 0, 0.3164], ["Rh", "1a", 0, 0, 0.6716], ["Rh", "1b", "1/3", "2/3", 0.1664], ["Pd", "1b", "1/3", "2/3", 0.819], ["In", "1c", "2/3", "1/3", 0.2414], ["In", "1c", "2/3", "1/3", 0.7349]], "relaxed_in": "r²SCAN", "starting_structure": "a calculated one from the Open Quantum Materials Database"}, "ground_state": {"method": "r²SCAN", "program": "dft", "energy_above_hull_meV_per_atom": 58, "magnetic_order": "none"}, "notes_on_the_results": {"notes": ["The free electrons' plasma energy is 3.60 eV (4.0 across c and 2.5 along c). The plasmon is given for light polarised across c, where the crystal conducts best. With the transitions between bands, the lowest plasmon lies at 10.57 eV, where that polarisation's ε₁ rises through zero and ε₂, with the free electrons' part, is 1.8.", "For light polarised across c, the ε₂ of the transitions between bands is already over 1 at 0.3 eV, the lowest energy that is looked at, so no onset is given. A clear window, in which it stays under 1 just above the plasmon, is looked for only where the plasmon lies under 5 eV.", "At 633 nm, by axis, ε is −2.5 + 17i across c and 6.0 + 18i along c. Depending on the polarisation, it reflects 54% across c and 48% along c, a contrast of 6 points.", "The absorption of a small sphere of it in water has no strong, clear peak between 0.5 and 5 eV, but rises to 69 μm² per μm³ by 5 eV. The sphere's plasmon needs ε₁ near −3.5 and a small ε₂.", "From 1.36 eV to 2.45 eV, ε₁ is negative for one polarisation and positive for another, and that is the widest of several such stretches. But to count as hyperbolic it has to be larger in size than ε₂ in both, and no such range is 0.05 eV wide. Within that stretch it comes nearest at 1.76 eV, where ε is −5.4 + 17i across c and 5.2 + 16i along c."]}, "run_times": {"this_property": ["r²SCAN single point with independent-particle optics (8 atoms, 450 k-points, 153 bands, k·p interpolation between the k-points): 2.3 min on 4 vCPUs (AMD EPYC)."]}}